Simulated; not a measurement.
{"formula": "CaLaNiFeO6", "space_group": "Pc", "property": "phonon spectrum", "method": {"name": "harmonic phonons by finite displacements in r²SCAN+U", "program": "The DFT code for the forces and phonopy 4.13 for the interpolation, with our own scripts for the force constants and sums", "known_error": "In our tests on crystals that r²SCAN makes magnetic metals, the highest optical frequency at Γ, without any longitudinal shift, was typically 4% from the measured one and at worst 19% (12 crystals), but it gave a stable ferromagnet (hcp Co) a large imaginary mode in two programs."}, "notes": ["The force constants are from frozen waves at 8 distinct wavevectors, on a superlattice that is at least 10 Å across.", "The electrons are smeared by 0.15 eV, which weakens any anomaly that comes from the Fermi surface.", "The sums over the modes are given whether or not the crystal survives to each temperature, and leave out anharmonicity, thermal expansion, the electrons' part and the spins' part.", "The k-points can move a metal's low modes far: in our tests a denser mesh raised one by half in one metal, and made a large imaginary one real in another.", "An instability that the Fermi surface causes between the calculated wavevectors could be missed, as could a weak one to a uniform strain.", "The Debye temperature is that of a Debye spectrum with the same mean frequency, and can lie far from the usual one, which rests on the sound waves.", "The dispersion's lines are in the reciprocal axes of the conventional cell, and run from Γ up to the wave that doubles the primitive cell. A point with * is interpolated, which is least sure for the lowest branches, and can make a real mode imaginary.", "Wavevectors q are in the reciprocal axes of the conventional cell.", "The remaining notes are on the crystal's structure and ground state.", "r²SCAN+U can choose the wrong magnetic order, or give one to a crystal that really has none."], "caution": "Some of these results are doubtful; see the notes after them.", "structure": {"cell": {"a": 5.405, "b": 5.4, "c": 9.333, "beta": 125.29}, "sites": [["Ca", "2a", 0, 0.2135, 0], ["La", "2a", 0.4894, 0.2725, 0.5005], ["Ni", "2a", 0.7422, 0.2516, 0.2498], ["Fe", "2a", 0.2431, 0.2501, 0.7508], ["O", "2a", 0.0037, 0.4606, 0.7875], ["O", "2a", 0.0567, 0.0215, 0.2815], ["O", "2a", 0.4146, 0.4732, 0.2128], ["O", "2a", 0.4817, 0.0312, 0.7196], ["O", "2a", 0.5572, 0.2576, 0.9939], ["O", "2a", 0.9408, 0.2375, 0.5064]], "relaxed_in": "r²SCAN+U (U = 2.4 eV on Ni and 2.5 eV on Fe)", "starting_structure": "a calculated one from the Materials Project"}, "values": {"has_imaginary_modes": false, "highest_frequency_cm-1": 588, "optical_frequencies_at_gamma_cm-1": [91, 99, 107, 135, 144, 149, 162, 163, 165, 170, 171, 172, 174, 192, 200, 210, 225, 226, 236, 259, 263, 266, 273, 280, 290, 299, 300, 306, 316, 324, 328, 335, 338, 359, 369, 372, 379, 387, 395, 398, 404, 408, 416, 417, 423, 439, 446, 447, 456, 485, 494, 548, 554, 558, 564, 570, 577], "frequencies_at_zone_boundary_cm-1": {"q = (0, 0, 1/2)": [71, 71, 76, 76, 117, 117, 138, 138, 153, 153, 160, 160, 169, 169, 184, 184, 196, 196, 217, 217, 222, 222, 255, 255, 278, 278, 283, 283, 295, 295, 312, 312, 325, 325, 347, 347, 366, 366, 379, 379, 400, 400, 415, 415, 423, 423, 434, 434, 451, 451, 466, 466, 522, 522, 553, 553, 556, 556, 571, 571], "q = (1/2, 0, 1/2)": [82, 82, 96, 96, 105, 105, 146, 146, 156, 156, 162, 162, 175, 175, 194, 194, 209, 209, 214, 214, 228, 228, 245, 245, 264, 264, 289, 289, 297, 297, 303, 303, 323, 323, 360, 360, 371, 371, 379, 379, 392, 392, 403, 403, 437, 437, 454, 454, 487, 487, 492, 492, 503, 503, 544, 544, 562, 562, 572, 572], "q = (0, 1/2, 0)": [82, 89, 92, 100, 106, 107, 146, 147, 152, 157, 165, 165, 172, 178, 193, 201, 206, 215, 216, 219, 242, 245, 257, 258, 267, 277, 292, 296, 297, 298, 304, 308, 327, 329, 344, 345, 365, 368, 393, 396, 398, 402, 403, 406, 426, 434, 445, 454, 459, 479, 492, 498, 515, 515, 536, 537, 560, 560, 562, 565], "q = (1/2, 0, 0)": [83, 85, 96, 98, 103, 105, 142, 142, 155, 155, 158, 163, 180, 182, 194, 195, 209, 211, 216, 222, 235, 242, 246, 246, 253, 254, 271, 275, 287, 290, 322, 325, 326, 332, 346, 357, 370, 372, 383, 387, 390, 397, 398, 404, 444, 449, 482, 482, 487, 492, 497, 502, 502, 505, 512, 515, 559, 561, 581, 582], "q = (1/2, 1/2, 1/2)": [86, 86, 100, 100, 106, 106, 140, 140, 149, 149, 155, 155, 181, 181, 192, 192, 223, 223, 228, 228, 244, 244, 261, 261, 272, 272, 284, 284, 300, 300, 320, 320, 334, 334, 337, 337, 346, 346, 372, 372, 403, 403, 411, 411, 417, 417, 440, 440, 458, 458, 484, 484, 495, 495, 550, 550, 559, 559, 563, 563], "q = (0, 1/2, 1/2)": [86, 86, 95, 95, 101, 101, 141, 141, 152, 152, 162, 162, 182, 182, 202, 202, 215, 215, 234, 234, 248, 248, 258, 258, 263, 263, 284, 284, 290, 290, 311, 311, 322, 322, 348, 348, 378, 378, 387, 387, 401, 401, 404, 404, 434, 434, 469, 469, 494, 494, 498, 498, 509, 509, 513, 513, 552, 552, 575, 575], "q = (1/2, 1/2, 0)": [89, 89, 97, 102, 102, 106, 136, 142, 146, 149, 162, 162, 194, 198, 201, 206, 215, 216, 220, 224, 237, 244, 250, 254, 270, 273, 277, 281, 298, 304, 314, 318, 335, 335, 343, 346, 350, 358, 381, 383, 391, 394, 403, 406, 421, 426, 450, 453, 461, 465, 491, 494, 521, 526, 545, 548, 553, 555, 557, 558]}, "dispersion_cm-1": {"(ζ, 0, 0)": {"ζ = 0": [0, 0, 0, 91, 99, 107, 135, 144, 149, 162, 163, 165, 170, 171, 172, 174, 192, 200, 210, 225, 226, 236, 259, 263, 266, 273, 280, 290, 299, 300, 306, 316, 324, 328, 335, 338, 359, 369, 372, 379, 387, 395, 398, 404, 408, 416, 417, 423, 439, 446, 447, 456, 485, 494, 548, 554, 558, 564, 570, 577], "ζ = 1/4*": [59, 61, 90, 93, 106, 109, 144, 148, 156, 158, 162, 162, 171, 175, 175, 179, 196, 205, 211, 219, 222, 231, 247, 252, 262, 273, 282, 288, 289, 303, 306, 318, 324, 328, 347, 351, 364, 366, 376, 377, 395, 396, 405, 406, 419, 439, 443, 452, 457, 467, 468, 489, 493, 504, 538, 539, 557, 557, 576, 583], "ζ = 1/2": [83, 85, 96, 98, 103, 105, 142, 142, 155, 155, 158, 163, 180, 182, 194, 195, 209, 211, 216, 222, 235, 242, 246, 246, 253, 254, 271, 275, 287, 290, 322, 325, 326, 332, 346, 357, 370, 372, 383, 387, 390, 397, 398, 404, 444, 449, 482, 482, 487, 492, 497, 502, 502, 505, 512, 515, 559, 561, 581, 582]}, "(0, ζ, 0)": {"ζ = 0": [0, 0, 0, 91, 99, 107, 135, 144, 149, 162, 163, 165, 170, 171, 172, 174, 192, 200, 210, 225, 226, 236, 259, 263, 266, 273, 280, 290, 299, 300, 306, 316, 324, 328, 335, 338, 359, 369, 372, 379, 387, 395, 398, 404, 408, 416, 417, 423, 439, 446, 447, 456, 485, 494, 548, 554, 558, 564, 570, 577], "ζ = 1/4*": [52, 56, 79, 101, 103, 108, 140, 149, 152, 159, 161, 166, 173, 179, 180, 188, 194, 200, 211, 226, 231, 239, 255, 260, 272, 278, 283, 289, 298, 300, 310, 315, 318, 337, 341, 346, 355, 372, 378, 389, 389, 396, 407, 407, 414, 426, 438, 443, 453, 454, 460, 473, 491, 507, 547, 555, 560, 562, 566, 568], "ζ = 1/2": [82, 89, 92, 100, 106, 107, 146, 147, 152, 157, 165, 165, 172, 178, 193, 201, 206, 215, 216, 219, 242, 245, 257, 258, 267, 277, 292, 296, 297, 298, 304, 308, 327, 329, 344, 345, 365, 368, 393, 396, 398, 402, 403, 406, 426, 434, 445, 454, 459, 479, 492, 498, 515, 515, 536, 537, 560, 560, 562, 565]}, "(0, 0, ζ)": {"ζ = 0": [0, 0, 0, 91, 99, 107, 135, 144, 149, 162, 163, 165, 170, 171, 172, 174, 192, 200, 210, 225, 226, 236, 259, 263, 266, 273, 280, 290, 299, 300, 306, 316, 324, 328, 335, 338, 359, 369, 372, 379, 387, 395, 398, 404, 408, 416, 417, 423, 439, 446, 447, 456, 485, 494, 548, 554, 558, 564, 570, 577], "ζ = 1/4*": [41, 42, 72, 90, 96, 111, 135, 141, 153, 160, 163, 166, 167, 171, 175, 176, 196, 199, 213, 223, 231, 235, 245, 252, 270, 272, 282, 291, 294, 304, 314, 317, 318, 327, 344, 345, 363, 363, 372, 384, 393, 400, 400, 413, 415, 420, 422, 432, 449, 450, 456, 467, 486, 504, 550, 555, 559, 566, 568, 576], "ζ = 1/2": [71, 71, 76, 76, 117, 117, 138, 138, 153, 153, 160, 160, 169, 169, 184, 184, 196, 196, 217, 217, 222, 222, 255, 255, 278, 278, 283, 283, 295, 295, 312, 312, 325, 325, 347, 347, 366, 366, 379, 379, 400, 400, 415, 415, 423, 423, 434, 434, 451, 451, 466, 466, 522, 522, 553, 553, 556, 556, 571, 571]}}, "density_of_states": {"bin_width_cm-1": 40, "percent_of_modes": [0, 1, 8, 8, 9, 9, 8, 9, 7, 9, 7, 8, 6, 6, 5]}, "mean_frequency_cm-1": 314, "mean_frequency_by_element_cm-1": {"Ca": 194, "La": 128, "Ni": 260, "Fe": 319, "O": 373}, "debye_temperature_of_the_mean_frequency_K": 602, "widest_gap_cm-1": 15, "branch_groups": [{"branches": 6, "range_cm-1": [0, 119], "kinetic_energy_percent": {"La": 69, "O": 14}}, {"branches": 54, "range_cm-1": [134, 588], "kinetic_energy_percent": {"O": 65, "Ni": 11, "Fe": 11, "Ca": 10}}], "zero_point_energy_meV_per_atom": 58.4, "vibrational_free_energy_meV_per_atom": {"50 K": 58, "100 K": 57, "200 K": 48, "298 K": 31, "600 K": -60, "1000 K": -236}, "vibrational_entropy_J_per_K_mol_atoms": {"50 K": 1.0, "100 K": 4.5, "200 K": 13.0, "298 K": 20.4, "600 K": 35.9, "1000 K": 48.2}, "isochoric_heat_capacity_J_per_K_mol_atoms": {"50 K": 2.6, "100 K": 8.2, "200 K": 16.5, "298 K": 20.3, "600 K": 23.6, "1000 K": 24.4}, "isochoric_specific_heat_at_298_K_J_per_g_K": 0.52, "mean_on_site_force_constant_N_per_m": {"Ca": 100, "La": 169, "Ni": 260, "Fe": 384, "O": 147}, "rms_displacement_along_one_axis_at_298_K_Å": {"Ca": 0.085, "La": 0.071, "Ni": 0.058, "Fe": 0.056, "O": 0.084}, "rms_displacement_along_one_axis_at_0_K_Å": {"Ca": 0.049, "La": 0.033, "Ni": 0.036, "Fe": 0.034, "O": 0.058}, "rms_displacement_by_axis_at_298_K_Å": {"Ca": {"a": 0.082, "b": 0.087, "c": 0.084}, "La": {"a": 0.071, "b": 0.072, "c": 0.071}, "Ni": {"a": 0.058, "b": 0.058, "c": 0.058}, "Fe": {"a": 0.055, "b": 0.056, "c": 0.056}, "O": {"a": 0.082, "b": 0.087, "c": 0.084}}}, "ground_state": {"method": "r²SCAN+U", "program": "dft", "energy_above_hull_meV_per_atom": 0, "magnetic_order": "ferromagnetic"}, "notes_on_the_results": {"notes": ["The zone's boundary is listed only where a wave doubles the cell. The softest mode there has 53% of its kinetic energy on La and 21% on O, and moves the atoms mostly along b.", "It's calculated as a metal, without LO–TO splitting, so if the real crystal has a gap, the top of each band of modes may be too low.", "The forces are those of its calculated ferromagnetic order at 0 K.", "The remaining notes are on the crystal's structure and ground state.", "The crystal comes out as a metal with its U, which suits insulators: a U favours moments, and an order of charges or orbitals that would open a gap can be missed."]}, "run_times": {"this_property": ["r²SCAN+U single point, 271 runs (spin-polarised): from 32 s (20 atoms, 192 k-points) to 5.4 min (40 atoms, 96 k-points) on 16 vCPUs, summing to 8.5 h.", "phonopy, phonon spectrum and thermal properties from given force constants (20 atoms): 2 s on 4 vCPUs (AMD EPYC).", "phonopy, phonon density of states from given force constants (20 atoms): 2 s on 4 vCPUs (AMD EPYC).", "phonopy, phonon dispersion from given force constants (20 atoms): 1 s on 4 vCPUs (AMD EPYC).", "Together these used 136 vCPU-hours."]}}